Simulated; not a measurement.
{"formula": "Sc5Rh6Au", "space_group": "Immm", "property": "electric field gradients and quadrupole couplings", "method": {"name": "r²SCAN", "program": "dft", "known_error": "These runs use's own PAW data, which differ from the ground state's."}, "notes": ["The gradients are for atoms at rest. Vzz is the tensor's principal value of largest size. A coupling is the size of eQVzz/h, for the isotope's tabulated quadrupole moment Q (Stone, IAEA, INDC(NDS)-0833, 2021). A site's number counts its element's sites in the structure's order.", "Spin–orbit coupling is left out, which can move the gradients at and beside Au. In our tests it moved some heavy elements' by next to nothing, and Bi's in Bi₂Se₃ by over half."], "structure": {"cell": {"a": 4.458, "b": 6.526, "c": 13.378}, "sites": [["Sc", "2a", 0, 0, 0], ["Sc", "4i", 0, 0, 0.3502], ["Sc", "4j", 0.5, 0, 0.1736], ["Rh", "4h", 0, 0.272, 0.5], ["Rh", "8l", 0, 0.2419, 0.1694], ["Au", "2d", 0.5, 0, 0.5]], "relaxed_in": "r²SCAN", "starting_structure": "a guess, made by putting other elements into another crystal's structure, and relaxing or resizing it with learned potentials"}, "values": {"sites": {"Sc1": {"Vzz_1e21_V_per_m2": -2.26, "asymmetry": 0.41, "isotope": "45Sc", "quadrupole_coupling_size_MHz": 12.0, "highest_NQR_line_MHz": 2.53}, "Sc2": {"Vzz_1e21_V_per_m2": -0.69, "asymmetry": 0.73, "isotope": "45Sc", "quadrupole_coupling_size_MHz": 3.65, "highest_NQR_line_MHz": 0.738}, "Sc3": {"Vzz_1e21_V_per_m2": 0.32, "asymmetry": 0.36, "isotope": "45Sc", "quadrupole_coupling_size_MHz": 1.71, "highest_NQR_line_MHz": 0.361}, "Rh1": {"Vzz_1e21_V_per_m2": 6.89, "asymmetry": 0.71}, "Rh2": {"Vzz_1e21_V_per_m2": -7.87, "asymmetry": 0.49}, "Au": {"Vzz_1e21_V_per_m2": 3.7, "asymmetry": 0.51, "Vzz_axis": "along a", "isotope": "197Au", "quadrupole_coupling_size_MHz": 49.0, "highest_NQR_line_MHz": 25.5}}}, "ground_state": {"method": "r²SCAN", "program": "dft", "energy_above_hull_meV_per_atom": 0, "magnetic_order": "none"}, "notes_on_the_results": {"notes": ["By Löwdin's projections in the DFT code, Au's d orbitals hold 9.64 electrons, and dxy + dx²−y² − (dxz + dyz)/2 − dz² is 0.00, with z along the axis of Vzz. These counts move charge from anions to cations, so they compare only between sites with like neighbours, and to about 0.03 electron. A positive imbalance makes Vzz more positive, but uneven p orbitals, which aren't counted, often outweigh it.", "The gradient at Au is less sure than the known error says. Those of linear gold(I) were 11 to 38% too small, and those of square-planar gold(III) up to 1.9 mm/s off, most of all where the measured one is near zero.", "At Sc1, Sc2, Sc3, Rh1 and Rh2, a coarser mesh of k-points may change the gradient by up to a quarter, or by 0.04 × 10²¹ V/m² where it is small."]}, "run_times": {"this_property": ["r²SCAN single point with electric field gradients (12 atoms, 960 k-points): 2.1 min on 4 vCPUs (Intel Xeon).", "r²SCAN single point with electric field gradients on a coarser k-mesh as a check (12 atoms, 480 k-points): 49 s on 4 vCPUs (Intel Xeon).", "r²SCAN single point (12 atoms, 480 k-points): 16 s on 16 vCPUs (AMD EPYC).", "Together these used 16 vCPU-minutes."]}}